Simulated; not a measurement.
{"material": "amorphous Si₀.₉Al₀.₁O₀.₇₈N₀.₇₈ on 4H-SiC", "family": "amorphous insulators on GaN and silicon carbide", "design": {"channel": "4H-SiC", "host": "Si", "guest": "Al", "share": 0.1, "nitrogen": 0.5}, "what": "one periodic stack of amorphous Si₀.₉Al₀.₁O₀.₇₈N₀.₇₈ and 4H-SiC(0001), with two interfaces", "formula": "Al5C120H24N43O43Si164", "method": "Quenched from the melt with the learned potential PET-MAD, and partly relaxed in r²SCAN with the channel's inner planes held. The barriers use this stack's line-up, HSE06 edges for the channel, and dielectric-dependent PBE0 edges for the vibrating glass. The channel is two mirrored halves, whose backs are capped with hydrogen and face each other across a gap.", "check_against_measurements": {"summary": "Barriers for holes were compared with 18 photoemission values from three groups, mostly of simple oxides on GaN. A change of insulator within one group's values was 0.63 eV off, against 1.03 eV for predicting no change, but among the metal oxides alone it was hardly better than predicting no change. Barriers for electrons failed the same check (1.6 eV off, no better than no change), and oxynitrides, the interface's own dipole and the other properties are unchecked.", "properties": {"barrier for holes": {"bar": "missed, with an error in a change of 0.63 eV, where 0.5 was allowed and predicting no change gives 1.03", "least_change_taken_as_resolved": "0.65 eV"}}, "failed": {"barrier for electrons": "an error in a change of 1.63 eV, against a bar of 0.50 and 1.60 for predicting no change"}}, "known_limit": "Against 12 measured cases on GaN and SiC, ten of this method's conduction edges were within about 0.8 eV, as often high as low. MgO's was about 3 eV too low, and that of an oxide of Al and Ti 1.5 eV too high. So a change in the barrier for electrons between insulators was no better than predicting none.", "caveats": ["By our own rule, a cell is partly crystallised if its cations' strongest Bragg peak is over half a perfect crystal's. Glassy ones have 0.15 to 0.4 of it, and some lie between.", "The hybrid's gaps of these glasses can miss those of real films by about 2 eV either way. Silica's is 9.9 eV against a measured 8.9 (Afanas'ev and Stesmans, 2000), and MgO's barriers on GaN are 2.3 eV for holes and 0.1 for electrons, against a measured 1.2 and 2.8 (Supardan and colleagues, 2019)."], "against_photoemission": "This very pair wasn't compared. In the check's SiO₂ on 4H-SiC, the insulator's conduction edge over the channel's valence edge is 0.13 eV above one group's measured value, and the barrier for holes is 0.88 eV above one group's measured value. Nitrogen moves the valence edge, and this design may miss by another amount.", "quench_ps": 13.8, "partly_crystallised": false, "strongest_bragg_peak_of_the_cations": 0.225, "barriers_ev": {"electrons": 2.681, "holes": 0.458}, "r2scan_gap_at_one_k_point_ev": 1.186, "largest_force_left_ev_angstrom": 0.1, "structure_from_learned_potential": {"lattice_angstrom": [[9.228, 5.328, 0.0], [-9.228, 5.328, 0.0], [0.0, 0.0, 46.409]], "sites_fractional": [["Si", 0.0085, 0.5203, 0.5948], ["Si", 0.1674, 0.8425, 0.5898], ["Si", 0.0, 0.0076, 0.5891], ["Si", 0.166, 0.3404, 0.5909], ["Si", 0.3407, 0.6794, 0.5927], ["Si", 0.3335, 0.171, 0.5897], ["Si", 0.51, 0.5125, 0.5916], ["Si", 0.6677, 0.8418, 0.588], ["Si", 0.5003, 0.002, 0.5898], ["Si", 0.6652, 0.3354, 0.5932], ["Si", 0.8346, 0.6781, 0.5888], ["Si", 0.8337, 0.1718, 0.5896], ["C", 0.1726, 0.6763, 0.5784], ["C", 0.3354, 0.0052, 0.5761], ["C", 0.1684, 0.1752, 0.5768], ["C", 0.3362, 0.5073, 0.5801], ["C", 0.5006, 0.8385, 0.5759], ["C", 0.5019, 0.3403, 0.5782], ["C", 0.6685, 0.6746, 0.5749], ["C", 0.8355, 0.0072, 0.5758], ["C", 0.6672, 0.1713, 0.5774], ["C", 0.835, 0.5058, 0.58], ["C", 0.0022, 0.8414, 0.5758], ["C", 0.0014, 0.3452, 0.5787], ["Si", 0.1677, 0.668, 0.5369], ["Si", 0.3337, 0.0005, 0.5359], ["Si", 0.1671, 0.1684, 0.536], ["Si", 0.3338, 0.5012, 0.5371], ["Si", 0.4994, 0.8339, 0.5357], ["Si", 0.5006, 0.3347, 0.5368], ["Si", 0.6667, 0.6676, 0.5354], ["Si", 0.8338, 0.0009, 0.5355], ["Si", 0.6665, 0.1675, 0.5364], ["Si", 0.8336, 0.5001, 0.5374], ["Si", 0.0003, 0.8349, 0.5356], ["Si", 0.0002, 0.3363, 0.5369], ["C", 0.1667, 0.5, 0.5228], ["C", 0.3333, 0.8333, 0.5228], ["C", 0.1667, 1.0, 0.5228], ["C", 0.3333, 0.3333, 0.5228], ["C", 0.5, 0.6667, 0.5228], ["C", 0.5, 0.1667, 0.5228], ["C", 0.6667, 0.5, 0.5228], ["C", 0.8333, 0.8333, 0.5228], ["C", 0.6667, 1.0, 0.5228], ["C", 0.8333, 0.3333, 0.5228], ["C", 0.0, 0.6667, 0.5228], ["C", 0.0, 0.1667, 0.5228], ["Si", 0.1667, 0.5, 0.482], ["Si", 0.3333, 0.8333, 0.482], ["Si", 0.1667, 1.0, 0.482], ["Si", 0.3333, 0.3333, 0.482], ["Si", 0.5, 0.6667, 0.482], ["Si", 0.5, 0.1667, 0.482], ["Si", 0.6667, 0.5, 0.482], ["Si", 0.8333, 0.8333, 0.482], ["Si", 0.6667, 1.0, 0.482], ["Si", 0.8333, 0.3333, 0.482], ["Si", 0.0, 0.6667, 0.482], ["Si", 0.0, 0.1667, 0.482], ["C", 0.1667, 0.6667, 0.4684], ["C", 0.3333, 0.0, 0.4684], ["C", 0.1667, 0.1667, 0.4684], ["C", 0.3333, 0.5, 0.4684], ["C", 0.5, 0.8333, 0.4684], ["C", 0.5, 0.3333, 0.4684], ["C", 0.6667, 0.6667, 0.4684], ["C", 0.8333, 0.0, 0.4684], ["C", 0.6667, 0.1667, 0.4684], ["C", 0.8333, 0.5, 0.4684], ["C", 0.0, 0.8333, 0.4684], ["C", 0.0, 0.3333, 0.4684], ["Si", 0.1667, 0.6667, 0.4277], ["Si", 0.3333, 0.0, 0.4277], ["Si", 0.1667, 0.1667, 0.4277], ["Si", 0.3333, 0.5, 0.4277], ["Si", 0.5, 0.8333, 0.4277], ["Si", 0.5, 0.3333, 0.4277], ["Si", 0.6667, 0.6667, 0.4277], ["Si", 0.8333, 0.0, 0.4277], ["Si", 0.6667, 0.1667, 0.4277], ["Si", 0.8333, 0.5, 0.4277], ["Si", 0.0, 0.8333, 0.4277], ["Si", 0.0, 0.3333, 0.4277], ["C", 1.0, 0.5, 0.4143], ["C", 0.1667, 0.8333, 0.4143], ["C", 0.0, 0.0, 0.4143], ["C", 0.1667, 0.3333, 0.4143], ["C", 0.3333, 0.6667, 0.4143], ["C", 0.3333, 0.1667, 0.4143], ["C", 0.5, 0.5, 0.4143], ["C", 0.6667, 0.8333, 0.4143], ["C", 0.5, 1.0, 0.4143], ["C", 0.6667, 0.3333, 0.4143], ["C", 0.8333, 0.6667, 0.4143], ["C", 0.8333, 0.1667, 0.4143], ["Si", 1.0, 0.5, 0.3735], ["Si", 0.1667, 0.8333, 0.3735], ["Si", 0.0, 0.0, 0.3735], ["Si", 0.1667, 0.3333, 0.3735], ["Si", 0.3333, 0.6667, 0.3735], ["Si", 0.3333, 0.1667, 0.3735], ["Si", 0.5, 0.5, 0.3735], ["Si", 0.6667, 0.8333, 0.3735], ["Si", 0.5, 1.0, 0.3735], ["Si", 0.6667, 0.3333, 0.3735], ["Si", 0.8333, 0.6667, 0.3735], ["Si", 0.8333, 0.1667, 0.3735], ["C", 0.1667, 0.6667, 0.3599], ["C", 0.3333, 0.0, 0.3599], ["C", 0.1667, 0.1667, 0.3599], ["C", 0.3333, 0.5, 0.3599], ["C", 0.5, 0.8333, 0.3599], ["C", 0.5, 0.3333, 0.3599], ["C", 0.6667, 0.6667, 0.3599], ["C", 0.8333, 0.0, 0.3599], ["C", 0.6667, 0.1667, 0.3599], ["C", 0.8333, 0.5, 0.3599], ["C", 0.0, 0.8333, 0.3599], ["C", 0.0, 0.3333, 0.3599], ["H", 0.1667, 0.6667, 0.3368], ["H", 0.3333, 0.0, 0.3368], ["H", 0.1667, 0.1667, 0.3368], ["H", 0.3333, 0.5, 0.3368], ["H", 0.5, 0.8333, 0.3368], ["H", 0.5, 0.3333, 0.3368], ["H", 0.6667, 0.6667, 0.3368], ["H", 0.8333, 0.0, 0.3368], ["H", 0.6667, 0.1667, 0.3368], ["H", 0.8333, 0.5, 0.3368], ["H", 0.0, 0.8333, 0.3368], ["H", 0.0, 0.3333, 0.3368], ["Si", 0.9968, 0.5036, 0.0012], ["Si", 0.1653, 0.8349, 0.0008], ["Si", 0.9929, 0.0036, 0.9929], ["Si", 0.167, 0.3359, 0.9995], ["Si", 0.323, 0.665, 0.9992], ["Si", 0.335, 0.1695, 0.0008], ["Si", 0.4983, 0.5003, 0.0018], ["Si", 0.6625, 0.8281, 0.0002], ["Si", 0.5, 0.997, 0.9967], ["Si", 0.6644, 0.3338, 0.0026], ["Si", 0.8289, 0.6662, 0.0014], ["Si", 0.8268, 0.1631, 0.0009], ["C", 0.1628, 0.6677, 0.015], ["C", 0.3346, 0.0011, 0.0123], ["C", 0.1619, 0.1645, 0.0107], ["C", 0.3308, 0.502, 0.0132], ["C", 0.4953, 0.8304, 0.012], ["C", 0.4975, 0.3339, 0.0155], ["C", 0.6644, 0.6661, 0.0147], ["C", 0.8312, 0.9975, 0.0127], ["C", 0.6615, 0.1641, 0.0135], ["C", 0.8313, 0.5015, 0.015], ["C", 0.9966, 0.8379, 0.0107], ["C", 0.9976, 0.3337, 0.0123], ["Si", 0.1662, 0.6668, 0.0549], ["Si", 0.3346, 0.0003, 0.0538], ["Si", 0.1645, 0.1652, 0.0533], ["Si", 0.3327, 0.5006, 0.0542], ["Si", 0.499, 0.8331, 0.0536], ["Si", 0.4995, 0.3334, 0.0552], ["Si", 0.6664, 0.6667, 0.055], ["Si", 0.834, 0.9992, 0.0537], ["Si", 0.6649, 0.1652, 0.0543], ["Si", 0.8333, 0.5006, 0.0552], ["Si", 0.9992, 0.8353, 0.0534], ["Si", 0.9998, 0.3334, 0.054], ["C", 0.1667, 0.5, 0.0677], ["C", 0.3333, 0.8333, 0.0677], ["C", 0.1667, 1.0, 0.0677], ["C", 0.3333, 0.3333, 0.0677], ["C", 0.5, 0.6667, 0.0677], ["C", 0.5, 0.1667, 0.0677], ["C", 0.6667, 0.5, 0.0677], ["C", 0.8333, 0.8333, 0.0677], ["C", 0.6667, 1.0, 0.0677], ["C", 0.8333, 0.3333, 0.0677], ["C", 0.0, 0.6667, 0.0677], ["C", 0.0, 0.1667, 0.0677], ["Si", 0.1667, 0.5, 0.1085], ["Si", 0.3333, 0.8333, 0.1085], ["Si", 0.1667, 1.0, 0.1085], ["Si", 0.3333, 0.3333, 0.1085], ["Si", 0.5, 0.6667, 0.1085], ["Si", 0.5, 0.1667, 0.1085], ["Si", 0.6667, 0.5, 0.1085], ["Si", 0.8333, 0.8333, 0.1085], ["Si", 0.6667, 1.0, 0.1085], ["Si", 0.8333, 0.3333, 0.1085], ["Si", 0.0, 0.6667, 0.1085], ["Si", 0.0, 0.1667, 0.1085], ["C", 0.1667, 0.6667, 0.1221], ["C", 0.3333, 0.0, 0.1221], ["C", 0.1667, 0.1667, 0.1221], ["C", 0.3333, 0.5, 0.1221], ["C", 0.5, 0.8333, 0.1221], ["C", 0.5, 0.3333, 0.1221], ["C", 0.6667, 0.6667, 0.1221], ["C", 0.8333, 0.0, 0.1221], ["C", 0.6667, 0.1667, 0.1221], ["C", 0.8333, 0.5, 0.1221], ["C", 0.0, 0.8333, 0.1221], ["C", 0.0, 0.3333, 0.1221], ["Si", 0.1667, 0.6667, 0.1628], ["Si", 0.3333, 0.0, 0.1628], ["Si", 0.1667, 0.1667, 0.1628], ["Si", 0.3333, 0.5, 0.1628], ["Si", 0.5, 0.8333, 0.1628], ["Si", 0.5, 0.3333, 0.1628], ["Si", 0.6667, 0.6667, 0.1628], ["Si", 0.8333, 0.0, 0.1628], ["Si", 0.6667, 0.1667, 0.1628], ["Si", 0.8333, 0.5, 0.1628], ["Si", 0.0, 0.8333, 0.1628], ["Si", 0.0, 0.3333, 0.1628], ["C", 1.0, 0.5, 0.1762], ["C", 0.1667, 0.8333, 0.1762], ["C", 0.0, 0.0, 0.1762], ["C", 0.1667, 0.3333, 0.1762], ["C", 0.3333, 0.6667, 0.1762], ["C", 0.3333, 0.1667, 0.1762], ["C", 0.5, 0.5, 0.1762], ["C", 0.6667, 0.8333, 0.1762], ["C", 0.5, 1.0, 0.1762], ["C", 0.6667, 0.3333, 0.1762], ["C", 0.8333, 0.6667, 0.1762], ["C", 0.8333, 0.1667, 0.1762], ["Si", 1.0, 0.5, 0.217], ["Si", 0.1667, 0.8333, 0.217], ["Si", 0.0, 0.0, 0.217], ["Si", 0.1667, 0.3333, 0.217], ["Si", 0.3333, 0.6667, 0.217], ["Si", 0.3333, 0.1667, 0.217], ["Si", 0.5, 0.5, 0.217], ["Si", 0.6667, 0.8333, 0.217], ["Si", 0.5, 1.0, 0.217], ["Si", 0.6667, 0.3333, 0.217], ["Si", 0.8333, 0.6667, 0.217], ["Si", 0.8333, 0.1667, 0.217], ["C", 0.1667, 0.6667, 0.2306], ["C", 0.3333, 0.0, 0.2306], ["C", 0.1667, 0.1667, 0.2306], ["C", 0.3333, 0.5, 0.2306], ["C", 0.5, 0.8333, 0.2306], ["C", 0.5, 0.3333, 0.2306], ["C", 0.6667, 0.6667, 0.2306], ["C", 0.8333, 0.0, 0.2306], ["C", 0.6667, 0.1667, 0.2306], ["C", 0.8333, 0.5, 0.2306], ["C", 0.0, 0.8333, 0.2306], ["C", 0.0, 0.3333, 0.2306], ["H", 0.1667, 0.6667, 0.2537], ["H", 0.3333, 0.0, 0.2537], ["H", 0.1667, 0.1667, 0.2537], ["H", 0.3333, 0.5, 0.2537], ["H", 0.5, 0.8333, 0.2537], ["H", 0.5, 0.3333, 0.2537], ["H", 0.6667, 0.6667, 0.2537], ["H", 0.8333, 0.0, 0.2537], ["H", 0.6667, 0.1667, 0.2537], ["H", 0.8333, 0.5, 0.2537], ["H", 0.0, 0.8333, 0.2537], ["H", 0.0, 0.3333, 0.2537], ["Si", 0.0581, 0.6149, 0.6653], ["Si", 0.1811, 0.4327, 0.7836], ["Al", 0.6985, 0.8435, 0.8249], ["N", 0.3231, 0.1838, 0.7684], ["N", 0.3379, 0.4361, 0.6683], ["N", 0.7381, 0.7437, 0.6731], ["N", 0.5611, 0.6467, 0.8141], ["O", 0.0367, 0.9467, 0.784], ["O", 0.7712, 0.3409, 0.7669], ["O", 0.9865, 0.4545, 0.8837], ["N", 0.0242, 0.2389, 0.9157], ["O", 0.5507, 0.551, 0.6259], ["N", 0.5024, 0.8189, 0.7549], ["Si", 0.6548, 0.4763, 0.9016], ["Si", 0.417, 0.9082, 0.7649], ["Al", 0.1251, 0.6835, 0.7844], ["Si", 0.2838, 0.8402, 0.8983], ["N", 0.6401, 0.896, 0.8577], ["O", 0.7925, 0.3151, 0.6774], ["O", 0.6408, 0.4466, 0.8675], ["Si", 0.1822, 0.3638, 0.9304], ["N", 0.153, 0.7473, 0.6947], ["Si", 0.3555, 0.3392, 0.7515], ["Si", 0.9688, 0.5934, 0.8949], ["Si", 0.514, 0.9614, 0.9255], ["O", 0.8056, 0.6445, 0.9642], ["O", 0.2035, 0.1245, 0.912], ["O", 0.7344, 0.9281, 0.7896], ["Si", 0.3985, 0.5348, 0.8283], ["N", 0.9352, 0.701, 0.8759], ["N", 0.4973, 0.1763, 0.6747], ["O", 0.3977, 0.4155, 0.8539], ["N", 0.8615, 0.8367, 0.8335], ["N", 0.6315, 0.2977, 0.6292], ["Si", 0.9884, 0.3034, 0.8831], ["Si", 0.98, 0.1574, 0.6405], ["Si", 0.4432, 0.1849, 0.7086], ["O", 0.1309, 0.3215, 0.6276], ["O", 0.8011, 0.6293, 0.7207], ["O", 0.3059, 0.0109, 0.8138], ["O", 0.402, 0.1855, 0.8685], ["Si", 0.9468, 0.8546, 0.8659], ["N", 0.1293, 0.6993, 0.915], ["N", 0.6743, 0.8165, 0.9627], ["N", 0.7997, 0.6949, 0.7789], ["O", 0.8443, 0.1575, 0.6249], ["Si", 0.6494, 0.1856, 0.7553], ["O", 0.2811, 0.6206, 0.7286], ["N", 0.6571, 0.8385, 0.6252], ["O", 0.314, 0.0238, 0.716], ["O", 0.2812, 0.655, 0.9643], ["Si", 0.7793, 0.617, 0.6873], ["Si", 0.935, 0.4018, 0.7549], ["O", 0.1483, 0.8566, 0.625], ["N", 0.3484, 0.6111, 0.8539], ["O", 0.2722, 0.4073, 0.8083], ["O", 0.7217, 0.0891, 0.7466], ["O", 0.1688, 0.8244, 0.9658], ["O", 0.8287, 0.7057, 0.6232], ["N", 0.0882, 0.4815, 0.677], ["N", 0.0464, 0.9075, 0.7281], ["N", 0.4838, 0.5289, 0.7599], ["Si", 0.152, 0.9091, 0.7019], ["N", 0.0253, 0.5831, 0.7513], ["O", 0.3669, 0.7073, 0.6283], ["N", 0.4208, 0.8058, 0.9066], ["O", 0.6553, 0.6234, 0.9153], ["O", 0.2167, 0.3668, 0.7542], ["Si", 0.2064, 0.8994, 0.839], ["Si", 0.371, 0.1599, 0.9031], ["Si", 0.7861, 0.9948, 0.948], ["Si", 0.1489, 0.6769, 0.9503], ["O", 0.8043, 0.1348, 0.9665], ["O", 0.0692, 0.7604, 0.8133], ["Si", 0.9393, 0.3252, 0.6898], ["O", 0.9027, 0.6053, 0.6692], ["Si", 0.6899, 0.7062, 0.6377], ["N", 0.3226, 0.1394, 0.6266], ["N", 0.3983, 0.3174, 0.7165], ["N", 0.91, 0.9637, 0.8906], ["N", 0.3137, 0.4763, 0.9107], ["Si", 0.8229, 0.4911, 0.9514], ["O", 0.1192, 0.9635, 0.8558], ["O", 0.2335, 0.604, 0.7895], ["N", 0.495, 0.9921, 0.628], ["N", 0.6972, 0.0047, 0.9178], ["O", 0.3656, 0.1984, 0.966], ["N", 0.519, 0.3131, 0.8145], ["O", 0.1447, 0.9865, 0.6725], ["Si", 0.6497, 0.7951, 0.6966], ["N", 0.6679, 0.3515, 0.9657], ["O", 0.0376, 0.5664, 0.6294], ["Si", 0.156, 0.0031, 0.6386], ["Si", 0.1719, 0.3894, 0.6645], ["N", 0.0078, 0.2206, 0.6745], ["Si", 0.7634, 0.9993, 0.8831], ["Al", 0.171, 0.996, 0.758], ["O", 0.8409, 0.1693, 0.8713], ["Si", 0.5079, 0.3403, 0.9529], ["N", 0.7409, 0.8603, 0.7286], ["Al", 0.4468, 0.7968, 0.8671], ["Si", 0.473, 0.1348, 0.6396], ["N", 0.5097, 0.0776, 0.778], ["Si", 0.2894, 0.4642, 0.8755], ["N", 0.624, 0.462, 0.6791], ["Si", 0.6573, 0.3319, 0.6657], ["N", 0.9625, 0.0121, 0.9532], ["O", 0.0064, 0.3536, 0.781], ["N", 0.0152, 0.0282, 0.6269], ["N", 0.2417, 0.8351, 0.7577], ["N", 0.5156, 0.5007, 0.9647], ["Si", 0.9331, 0.8101, 0.8038], ["N", 0.504, 0.3263, 0.917], ["O", 0.558, 0.8547, 0.6766], ["Si", 0.1697, 0.6868, 0.7294], ["N", 0.8115, 0.4929, 0.916], ["Si", 0.4357, 0.6445, 0.7406], ["Si", 0.4599, 0.4495, 0.6905], ["Si", 0.4166, 0.1606, 0.7963], ["Al", 0.864, 0.7852, 0.741], ["Si", 0.6927, 0.9312, 0.7567], ["N", 0.2908, 0.843, 0.8611], ["O", 0.9345, 0.3261, 0.7243], ["O", 0.13, 0.3388, 0.8639], ["Si", 0.6207, 0.5995, 0.7854], ["O", 0.1816, 0.3482, 0.9644], ["N", 0.3867, 0.0163, 0.9139], ["Si", 0.5175, 0.8516, 0.6417], ["N", 0.9888, 0.5279, 0.964], ["O", 0.5837, 0.2203, 0.7274], ["Si", 0.4963, 0.3313, 0.8493], ["Si", 0.6521, 0.6561, 0.9492], ["O", 0.5097, 0.6272, 0.7085], ["O", 0.509, 0.9825, 0.9616], ["Si", 0.032, 0.075, 0.917]]}, "structure_after_r2scan": {"lattice_angstrom": [[9.228, 5.328, 0.0], [-9.228, 5.328, 0.0], [0.0, 0.0, 46.409]], "sites_fractional": [["Si", 0.0091, 0.5158, 0.5947], ["Si", 0.1671, 0.8381, 0.5894], ["Si", 0.0001, 0.0029, 0.589], ["Si", 0.1658, 0.3364, 0.5909], ["Si", 0.3402, 0.6749, 0.5926], ["Si", 0.3333, 0.1667, 0.59], ["Si", 0.5098, 0.5082, 0.5914], ["Si", 0.6676, 0.8371, 0.5882], ["Si", 0.5002, 0.9971, 0.5898], ["Si", 0.6648, 0.3309, 0.5933], ["Si", 0.8349, 0.6741, 0.5888], ["Si", 0.834, 0.168, 0.5897], ["C", 0.1725, 0.6725, 0.5782], ["C", 0.3356, 0.0018, 0.576], ["C", 0.1684, 0.1716, 0.5768], ["C", 0.336, 0.5036, 0.58], ["C", 0.5006, 0.8345, 0.5757], ["C", 0.5015, 0.3364, 0.5782], ["C", 0.6687, 0.6708, 0.5748], ["C", 0.8352, 0.0032, 0.5758], ["C", 0.6674, 0.1676, 0.5774], ["C", 0.8352, 0.5023, 0.58], ["C", 0.002, 0.8374, 0.5755], ["C", 0.0015, 0.3415, 0.5786], ["Si", 0.1679, 0.6675, 0.5369], ["Si", 0.3339, 0.0, 0.5359], ["Si", 0.1674, 0.168, 0.5362], ["Si", 0.3337, 0.5006, 0.5373], ["Si", 0.4994, 0.8334, 0.5358], ["Si", 0.5004, 0.334, 0.537], ["Si", 0.6667, 0.6672, 0.5354], ["Si", 0.8336, 0.0002, 0.5356], ["Si", 0.6666, 0.1669, 0.5366], ["Si", 0.8335, 0.4994, 0.5375], ["Si", 0.0002, 0.8343, 0.5356], ["Si", 0.0001, 0.3358, 0.537], ["C", 0.1667, 0.5, 0.5228], ["C", 0.3333, 0.8333, 0.5228], ["C", 0.1667, 1.0, 0.5228], ["C", 0.3333, 0.3333, 0.5228], ["C", 0.5, 0.6667, 0.5228], ["C", 0.5, 0.1667, 0.5228], ["C", 0.6667, 0.5, 0.5228], ["C", 0.8333, 0.8333, 0.5228], ["C", 0.6667, 1.0, 0.5228], ["C", 0.8333, 0.3333, 0.5228], ["C", 0.0, 0.6667, 0.5228], ["C", 0.0, 0.1667, 0.5228], ["Si", 0.1667, 0.5, 0.482], ["Si", 0.3333, 0.8333, 0.482], ["Si", 0.1667, 1.0, 0.482], ["Si", 0.3333, 0.3333, 0.482], ["Si", 0.5, 0.6667, 0.482], ["Si", 0.5, 0.1667, 0.482], ["Si", 0.6667, 0.5, 0.482], ["Si", 0.8333, 0.8333, 0.482], ["Si", 0.6667, 1.0, 0.482], ["Si", 0.8333, 0.3333, 0.482], ["Si", 0.0, 0.6667, 0.482], ["Si", 0.0, 0.1667, 0.482], ["C", 0.1667, 0.6667, 0.4684], ["C", 0.3333, 0.0, 0.4684], ["C", 0.1667, 0.1667, 0.4684], ["C", 0.3333, 0.5, 0.4684], ["C", 0.5, 0.8333, 0.4684], ["C", 0.5, 0.3333, 0.4684], ["C", 0.6667, 0.6667, 0.4684], ["C", 0.8333, 0.0, 0.4684], ["C", 0.6667, 0.1667, 0.4684], ["C", 0.8333, 0.5, 0.4684], ["C", 0.0, 0.8333, 0.4684], ["C", 0.0, 0.3333, 0.4684], ["Si", 0.1667, 0.6667, 0.4277], ["Si", 0.3333, 0.0, 0.4277], ["Si", 0.1667, 0.1667, 0.4277], ["Si", 0.3333, 0.5, 0.4277], ["Si", 0.5, 0.8333, 0.4277], ["Si", 0.5, 0.3333, 0.4277], ["Si", 0.6667, 0.6667, 0.4277], ["Si", 0.8333, 0.0, 0.4277], ["Si", 0.6667, 0.1667, 0.4277], ["Si", 0.8333, 0.5, 0.4277], ["Si", 0.0, 0.8333, 0.4277], ["Si", 0.0, 0.3333, 0.4277], ["C", 1.0, 0.5, 0.4143], ["C", 0.1667, 0.8333, 0.4143], ["C", 0.0, 0.0, 0.4143], ["C", 0.1667, 0.3333, 0.4143], ["C", 0.3333, 0.6667, 0.4143], ["C", 0.3333, 0.1667, 0.4143], ["C", 0.5, 0.5, 0.4143], ["C", 0.6667, 0.8333, 0.4143], ["C", 0.5, 1.0, 0.4143], ["C", 0.6667, 0.3333, 0.4143], ["C", 0.8333, 0.6667, 0.4143], ["C", 0.8333, 0.1667, 0.4143], ["Si", 1.0, 0.5, 0.3735], ["Si", 0.1667, 0.8333, 0.3735], ["Si", 0.0, 0.0, 0.3735], ["Si", 0.1667, 0.3333, 0.3735], ["Si", 0.3333, 0.6667, 0.3735], ["Si", 0.3333, 0.1667, 0.3735], ["Si", 0.5, 0.5, 0.3735], ["Si", 0.6667, 0.8333, 0.3735], ["Si", 0.5, 1.0, 0.3735], ["Si", 0.6667, 0.3333, 0.3735], ["Si", 0.8333, 0.6667, 0.3735], ["Si", 0.8333, 0.1667, 0.3735], ["C", 0.1667, 0.6667, 0.3599], ["C", 0.3333, 0.0, 0.3599], ["C", 0.1667, 0.1667, 0.3599], ["C", 0.3333, 0.5, 0.3599], ["C", 0.5, 0.8333, 0.3599], ["C", 0.5, 0.3333, 0.3599], ["C", 0.6667, 0.6667, 0.3599], ["C", 0.8333, 0.0, 0.3599], ["C", 0.6667, 0.1667, 0.3599], ["C", 0.8333, 0.5, 0.3599], ["C", 0.0, 0.8333, 0.3599], ["C", 0.0, 0.3333, 0.3599], ["H", 0.1667, 0.6667, 0.3368], ["H", 0.3333, 0.0, 0.3368], ["H", 0.1667, 0.1667, 0.3368], ["H", 0.3333, 0.5, 0.3368], ["H", 0.5, 0.8333, 0.3368], ["H", 0.5, 0.3333, 0.3368], ["H", 0.6667, 0.6667, 0.3368], ["H", 0.8333, 0.0, 0.3368], ["H", 0.6667, 0.1667, 0.3368], ["H", 0.8333, 0.5, 0.3368], ["H", 0.0, 0.8333, 0.3368], ["H", 0.0, 0.3333, 0.3368], ["Si", 0.9969, 0.5, 0.0015], ["Si", 0.1654, 0.8315, 0.0005], ["Si", 0.9936, 0.0, 0.9932], ["Si", 0.1665, 0.3327, 0.9995], ["Si", 0.3232, 0.662, 0.9995], ["Si", 0.335, 0.1667, 0.0008], ["Si", 0.4981, 0.4971, 0.0015], ["Si", 0.6631, 0.8246, 1.0], ["Si", 0.5004, 0.9931, 0.9967], ["Si", 0.6644, 0.3303, 0.0026], ["Si", 0.8293, 0.6627, 0.0012], ["Si", 0.8273, 0.1595, 0.0007], ["C", 0.1628, 0.6652, 0.0152], ["C", 0.3345, 0.9981, 0.0122], ["C", 0.1626, 0.1621, 0.011], ["C", 0.3307, 0.4989, 0.0132], ["C", 0.4961, 0.8273, 0.0121], ["C", 0.4976, 0.3312, 0.0155], ["C", 0.6647, 0.6628, 0.0147], ["C", 0.8313, 0.9945, 0.0129], ["C", 0.6622, 0.1612, 0.0135], ["C", 0.8311, 0.4985, 0.0151], ["C", 0.9969, 0.8344, 0.0108], ["C", 0.9975, 0.3303, 0.0125], ["Si", 0.1661, 0.6665, 0.0548], ["Si", 0.3345, 0.9998, 0.0535], ["Si", 0.1646, 0.1648, 0.0531], ["Si", 0.3329, 0.5002, 0.0541], ["Si", 0.4991, 0.8324, 0.0535], ["Si", 0.4995, 0.3331, 0.0551], ["Si", 0.6663, 0.6662, 0.0548], ["Si", 0.8338, 0.9987, 0.0536], ["Si", 0.6649, 0.1647, 0.0541], ["Si", 0.8332, 0.5002, 0.055], ["Si", 0.9992, 0.8346, 0.0532], ["Si", 0.9997, 0.3328, 0.0539], ["C", 0.1667, 0.5, 0.0677], ["C", 0.3333, 0.8333, 0.0677], ["C", 0.1667, 1.0, 0.0677], ["C", 0.3333, 0.3333, 0.0677], ["C", 0.5, 0.6667, 0.0677], ["C", 0.5, 0.1667, 0.0677], ["C", 0.6667, 0.5, 0.0677], ["C", 0.8333, 0.8333, 0.0677], ["C", 0.6667, 1.0, 0.0677], ["C", 0.8333, 0.3333, 0.0677], ["C", 0.0, 0.6667, 0.0677], ["C", 0.0, 0.1667, 0.0677], ["Si", 0.1667, 0.5, 0.1085], ["Si", 0.3333, 0.8333, 0.1085], ["Si", 0.1667, 1.0, 0.1085], ["Si", 0.3333, 0.3333, 0.1085], ["Si", 0.5, 0.6667, 0.1085], ["Si", 0.5, 0.1667, 0.1085], ["Si", 0.6667, 0.5, 0.1085], ["Si", 0.8333, 0.8333, 0.1085], ["Si", 0.6667, 1.0, 0.1085], ["Si", 0.8333, 0.3333, 0.1085], ["Si", 0.0, 0.6667, 0.1085], ["Si", 0.0, 0.1667, 0.1085], ["C", 0.1667, 0.6667, 0.1221], ["C", 0.3333, 0.0, 0.1221], ["C", 0.1667, 0.1667, 0.1221], ["C", 0.3333, 0.5, 0.1221], ["C", 0.5, 0.8333, 0.1221], ["C", 0.5, 0.3333, 0.1221], ["C", 0.6667, 0.6667, 0.1221], ["C", 0.8333, 0.0, 0.1221], ["C", 0.6667, 0.1667, 0.1221], ["C", 0.8333, 0.5, 0.1221], ["C", 0.0, 0.8333, 0.1221], ["C", 0.0, 0.3333, 0.1221], ["Si", 0.1667, 0.6667, 0.1628], ["Si", 0.3333, 0.0, 0.1628], ["Si", 0.1667, 0.1667, 0.1628], ["Si", 0.3333, 0.5, 0.1628], ["Si", 0.5, 0.8333, 0.1628], ["Si", 0.5, 0.3333, 0.1628], ["Si", 0.6667, 0.6667, 0.1628], ["Si", 0.8333, 0.0, 0.1628], ["Si", 0.6667, 0.1667, 0.1628], ["Si", 0.8333, 0.5, 0.1628], ["Si", 0.0, 0.8333, 0.1628], ["Si", 0.0, 0.3333, 0.1628], ["C", 1.0, 0.5, 0.1762], ["C", 0.1667, 0.8333, 0.1762], ["C", 0.0, 0.0, 0.1762], ["C", 0.1667, 0.3333, 0.1762], ["C", 0.3333, 0.6667, 0.1762], ["C", 0.3333, 0.1667, 0.1762], ["C", 0.5, 0.5, 0.1762], ["C", 0.6667, 0.8333, 0.1762], ["C", 0.5, 1.0, 0.1762], ["C", 0.6667, 0.3333, 0.1762], ["C", 0.8333, 0.6667, 0.1762], ["C", 0.8333, 0.1667, 0.1762], ["Si", 1.0, 0.5, 0.217], ["Si", 0.1667, 0.8333, 0.217], ["Si", 0.0, 0.0, 0.217], ["Si", 0.1667, 0.3333, 0.217], ["Si", 0.3333, 0.6667, 0.217], ["Si", 0.3333, 0.1667, 0.217], ["Si", 0.5, 0.5, 0.217], ["Si", 0.6667, 0.8333, 0.217], ["Si", 0.5, 1.0, 0.217], ["Si", 0.6667, 0.3333, 0.217], ["Si", 0.8333, 0.6667, 0.217], ["Si", 0.8333, 0.1667, 0.217], ["C", 0.1667, 0.6667, 0.2306], ["C", 0.3333, 0.0, 0.2306], ["C", 0.1667, 0.1667, 0.2306], ["C", 0.3333, 0.5, 0.2306], ["C", 0.5, 0.8333, 0.2306], ["C", 0.5, 0.3333, 0.2306], ["C", 0.6667, 0.6667, 0.2306], ["C", 0.8333, 0.0, 0.2306], ["C", 0.6667, 0.1667, 0.2306], ["C", 0.8333, 0.5, 0.2306], ["C", 0.0, 0.8333, 0.2306], ["C", 0.0, 0.3333, 0.2306], ["H", 0.1667, 0.6667, 0.2537], ["H", 0.3333, 0.0, 0.2537], ["H", 0.1667, 0.1667, 0.2537], ["H", 0.3333, 0.5, 0.2537], ["H", 0.5, 0.8333, 0.2537], ["H", 0.5, 0.3333, 0.2537], ["H", 0.6667, 0.6667, 0.2537], ["H", 0.8333, 0.0, 0.2537], ["H", 0.6667, 0.1667, 0.2537], ["H", 0.8333, 0.5, 0.2537], ["H", 0.0, 0.8333, 0.2537], ["H", 0.0, 0.3333, 0.2537], ["Si", 0.058, 0.6024, 0.6656], ["Si", 0.1827, 0.4157, 0.784], ["Al", 0.7008, 0.8273, 0.8252], ["N", 0.3244, 0.1657, 0.7684], ["N", 0.338, 0.4225, 0.6683], ["N", 0.7365, 0.731, 0.6732], ["N", 0.564, 0.6308, 0.8143], ["O", 0.0398, 0.9265, 0.7842], ["O", 0.7725, 0.3235, 0.767], ["O", 0.9889, 0.4403, 0.884], ["N", 0.0254, 0.2255, 0.9157], ["O", 0.5518, 0.5431, 0.6257], ["N", 0.5026, 0.8007, 0.7553], ["Si", 0.6582, 0.4656, 0.9012], ["Si", 0.4183, 0.8911, 0.7654], ["Al", 0.1255, 0.6663, 0.7845], ["Si", 0.2877, 0.8276, 0.8984], ["N", 0.642, 0.8786, 0.8582], ["O", 0.7932, 0.303, 0.6774], ["O", 0.6431, 0.4319, 0.8673], ["Si", 0.1813, 0.354, 0.9304], ["N", 0.1526, 0.7326, 0.6946], ["Si", 0.3569, 0.322, 0.7518], ["Si", 0.9718, 0.5807, 0.8947], ["Si", 0.5172, 0.9506, 0.9257], ["O", 0.8065, 0.6387, 0.9641], ["O", 0.2055, 0.1098, 0.9124], ["O", 0.7359, 0.9107, 0.7897], ["Si", 0.4012, 0.5204, 0.8285], ["N", 0.937, 0.6858, 0.8754], ["N", 0.4988, 0.1647, 0.6749], ["O", 0.3998, 0.4, 0.8542], ["N", 0.8649, 0.8222, 0.8335], ["N", 0.6308, 0.2884, 0.6292], ["Si", 0.9903, 0.2889, 0.8828], ["Si", 0.9802, 0.1489, 0.6404], ["Si", 0.4441, 0.1691, 0.7091], ["O", 0.1312, 0.3138, 0.6275], ["O", 0.8018, 0.6147, 0.7204], ["O", 0.3076, 0.9902, 0.8137], ["O", 0.4039, 0.1711, 0.8689], ["Si", 0.9505, 0.8404, 0.8659], ["N", 0.131, 0.6884, 0.9152], ["N", 0.6791, 0.8114, 0.9626], ["N", 0.8018, 0.6763, 0.779], ["O", 0.8455, 0.1514, 0.6248], ["Si", 0.6509, 0.168, 0.7555], ["O", 0.2818, 0.6052, 0.7282], ["N", 0.6554, 0.8299, 0.6253], ["O", 0.3144, 0.0073, 0.7156], ["O", 0.2815, 0.6501, 0.9649], ["Si", 0.7788, 0.6043, 0.6871], ["Si", 0.9363, 0.3849, 0.7552], ["O", 0.1472, 0.8493, 0.6245], ["N", 0.3504, 0.5954, 0.8542], ["O", 0.2755, 0.3918, 0.8085], ["O", 0.7225, 0.0715, 0.7467], ["O", 0.1683, 0.818, 0.9657], ["O", 0.8292, 0.7013, 0.6231], ["N", 0.0871, 0.4682, 0.6769], ["N", 0.047, 0.8908, 0.7283], ["N", 0.4864, 0.5122, 0.7599], ["Si", 0.1518, 0.8943, 0.7019], ["N", 0.0263, 0.5659, 0.7513], ["O", 0.3661, 0.7002, 0.6282], ["N", 0.4239, 0.7928, 0.9075], ["O", 0.6586, 0.6131, 0.9152], ["O", 0.22, 0.3529, 0.7543], ["Si", 0.2083, 0.881, 0.8393], ["Si", 0.3737, 0.1475, 0.9034], ["Si", 0.7909, 0.9906, 0.9479], ["Si", 0.149, 0.6697, 0.9505], ["O", 0.8068, 0.13, 0.9664], ["O", 0.0699, 0.7409, 0.8138], ["Si", 0.9392, 0.3116, 0.6899], ["O", 0.9018, 0.5927, 0.6685], ["Si", 0.6891, 0.6979, 0.6378], ["N", 0.3219, 0.1313, 0.6268], ["N", 0.399, 0.3014, 0.7166], ["N", 0.9126, 0.9495, 0.8909], ["N", 0.3158, 0.4614, 0.9108], ["Si", 0.8239, 0.4841, 0.9513], ["O", 0.1233, 0.9485, 0.8558], ["O", 0.2338, 0.5868, 0.7898], ["N", 0.4942, 0.9834, 0.6279], ["N", 0.7005, 0.9962, 0.9177], ["O", 0.3659, 0.195, 0.9661], ["N", 0.5182, 0.2947, 0.8148], ["O", 0.1445, 0.9725, 0.6725], ["Si", 0.6473, 0.7793, 0.697], ["N", 0.6678, 0.3473, 0.9658], ["O", 0.0413, 0.5582, 0.6293], ["Si", 0.1554, 0.9944, 0.6388], ["Si", 0.1725, 0.3778, 0.6648], ["N", 0.008, 0.2085, 0.6743], ["Si", 0.7661, 0.9854, 0.8829], ["Al", 0.173, 0.9778, 0.758], ["O", 0.8443, 0.1544, 0.8707], ["Si", 0.5082, 0.3354, 0.9527], ["N", 0.7406, 0.8435, 0.7286], ["Al", 0.4495, 0.7793, 0.868], ["Si", 0.4722, 0.1259, 0.6399], ["N", 0.5113, 0.0606, 0.7782], ["Si", 0.2908, 0.4479, 0.8755], ["N", 0.6239, 0.4496, 0.679], ["Si", 0.6584, 0.3207, 0.6659], ["N", 0.966, 0.0065, 0.9538], ["O", 0.0078, 0.3357, 0.7811], ["N", 0.0159, 0.0208, 0.6268], ["N", 0.2428, 0.8185, 0.7579], ["N", 0.517, 0.4962, 0.9646], ["Si", 0.9348, 0.7914, 0.8041], ["N", 0.5055, 0.3168, 0.9169], ["O", 0.5556, 0.8395, 0.6767], ["Si", 0.1703, 0.671, 0.7295], ["N", 0.814, 0.482, 0.916], ["Si", 0.4343, 0.6261, 0.7411], ["Si", 0.4593, 0.4337, 0.6907], ["Si", 0.4169, 0.1425, 0.7966], ["Al", 0.8649, 0.7685, 0.7414], ["Si", 0.6929, 0.9136, 0.7569], ["N", 0.2951, 0.8275, 0.8615], ["O", 0.9349, 0.3097, 0.7243], ["O", 0.1318, 0.3224, 0.8639], ["Si", 0.6226, 0.5821, 0.7856], ["O", 0.1791, 0.3423, 0.9645], ["N", 0.3908, 0.005, 0.9141], ["Si", 0.5166, 0.8424, 0.6419], ["N", 0.9888, 0.5228, 0.9645], ["O", 0.5848, 0.2025, 0.7276], ["Si", 0.4973, 0.3155, 0.8494], ["Si", 0.6532, 0.6501, 0.9487], ["O", 0.5083, 0.611, 0.7085], ["O", 0.5124, 0.976, 0.9618], ["Si", 0.0347, 0.0625, 0.9171]]}, "definitions": "The barrier for holes is the channel's valence edge less the insulator's, and that for electrons is the insulator's conduction edge less the channel's. By our own rule, the glass's valence edge passes over one filled level for every 20 anions, which in oxides usually puts it 0.2 to 0.7 eV under the highest, and with nitrogen can put it further. Its conduction edge passes over up to as many empty levels that are spread over fewer than ten atoms.", "run_times": ["r²SCAN and HSE06 on the channel's crystal (8 atoms): 8 s on 16 vCPUs (Intel Xeon).", "melt, quench and vibrations of the glass with PET-MAD, 6 runs (128 atoms): 2,176 to 3,354 s each on 4 vCPUs (AMD EPYC).", "r²SCAN relaxation of the glass in the DFT code, 6 runs (128 atoms): 141 to 323 s each on 16 vCPUs (Intel Xeon).", "levels of the glass in the DFT code, once with HSE06 and twice with dielectric-dependent PBE0, 6 runs (128 atoms): 265 to 355 s each on 16 vCPUs (Intel Xeon).", "melt and quench of the insulator on the channel with PET-MAD, 10 runs (303 atoms): 710 to 3,395 s each on 16 vCPUs (AMD EPYC, Intel Xeon).", "r²SCAN relaxation of the stack in the DFT code, 10 runs (399 atoms): 198 to 511 s each on 16 vCPUs (Intel Xeon)."]}